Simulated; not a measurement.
{"material": "amorphous Zn₄₉Ga₂₅Zr₂₀In₆ oxide", "family": "amorphous oxide semiconductors", "design": {"base": "Zn", "second": "In", "second_percent": 6, "third": "Ga", "third_percent": 25, "fourth": "Zr", "fourth_percent": 20}, "nominal_atomic_percent": {"Ga": 10.62, "In": 2.55, "O": 57.54, "Zn": 20.81, "Zr": 8.49}, "method": "The learned potential PET-MAD-S 1.6 cooled 6 melts of about 99 atoms (starting temperature 3000 to 4100 K) at 66 to 90 K/ps, with its pressure corrected to DFT's, to 45% of their starting temperature, and then to 300 K in a few ps. r²SCAN+rVV10 then relaxed each glass's atoms and volume at 0 K. Springs kept the hot anions from pairing. So fast a quench leaves more disorder than a real glass has, and the composition may really crystallise or unmix. VASP then calculated the cells in r²SCAN+rVV10 at one k-point, without spin. A cell counts as relaxed if no force is over 0.15 eV/Å. A learned potential proposes how the ions follow a strain or a field, and directions in which it slides are pinned. That can leave one cell's modulus a fifth too high. The moduli are Voigt's averages, an upper bound. Neighbours are counted within 1.32 times the cation's usual distance to its three nearest anions, and their means are over the cations. The mean bond length averages each kind of bond's median. The formation energy is from the elements' crystals and molecules, whose runs had their own cutoff and k-meshes, with no correction. The electrons' responses are plain r²SCAN's. ε∞ is from our DFT code, by perturbation theory on a 3×3×3 mesh, with the cells as VASP had relaxed them. The ions' part of κ is VASP's, with Born charges from a finite field at one k-point. The spectrum is VASP's, of independent electrons on a 3×3×3 mesh, with the empty bands raised by HSE06's shift. Tauc's line is fitted where α is 30,000 to 200,000 per cm, and no gap is given where it ends well below the cells' lowest transitions. The index is at 633 nm, from our DFT code's ε∞, with that spectrum's dispersion.", "check_against_measurements": {"summary": "Against measurements on dense films and bulk glasses of oxides and oxynitrides, this method's mean error, and its root-mean-square error in a change, were: density 1% low and 5% (45 cases); Young's modulus 18% low and 21% (29 cases); index 1% high and 3% (34 cases); dielectric constant κ 3% low and 37% (76 cases); Tauc gap 13% low and 23% (31 cases, and 1 with no value). Over amorphous materials of all sorts, they were 1% high and 2% for 50 bond lengths, and 1% high and 13% for 53 coordination numbers. No formation energy or thermal conductivity was compared. Those cases had ε∞ from VASP's finite field at one k-point, so the index and κ with our DFT code's ε∞ haven't been compared with measurements.", "properties": {"density": {"bar": "met", "least_change_taken_as_resolved": "12%"}, "Young's modulus": {"bar": "missed, with an error in a change of 21% (23% among films), against a bar of 11% and 64% for predicting no change", "least_change_taken_as_resolved": "26%"}, "refractive index": {"bar": "missed, with an error in a change of 4.1% among films, against a bar of 3.5% and 19% for predicting no change", "least_change_taken_as_resolved": "7%"}, "dielectric constant κ": {"bar": "missed, with an error in a change of 37% (45% among films), against a bar of 15% and 90% for predicting no change", "least_change_taken_as_resolved": "57%"}, "mean bond length": {"bar": "missed, with an error in a change of 2.7% among films, against a bar of 2% and 22% for predicting no change", "least_change_taken_as_resolved": "4%"}, "mean coordination number": {"bar": "missed, with an error in a change of 13% (15% among films), against a bar of 10% and 69% for predicting no change", "least_change_taken_as_resolved": "17%"}}}, "density_g_per_cm3": {"mean": 5.417, "standard_error": 0.06, "cells": 6}, "youngs_modulus_gpa": {"mean": 100.477, "standard_error": 4.09, "cells": 6}, "refractive_index": {"mean": 2.036, "standard_error": 0.01, "cells": 4}, "static_dielectric_constant": {"mean": 14.326, "standard_error": 0.627, "cells": 4}, "mean_coordination": {"mean": 4.711, "standard_error": 0.061, "cells": 6}, "mean_bond_length_angstrom": {"mean": 2.003, "standard_error": 0.005, "cells": 6}, "formation_energy_ev_per_atom": {"mean": -2.2, "standard_error": 0.011, "cells": 6}, "reuss_lower_bound_on_youngs_modulus_gpa": 93.179, "neighbours": {"Ga": {"O": {"number": 4.397, "median_distance_angstrom": 1.879}}, "In": {"O": {"number": 5.333, "median_distance_angstrom": 2.14}}, "O": {"Ga": {"number": 0.808, "median_distance_angstrom": 1.879}, "In": {"number": 0.233, "median_distance_angstrom": 2.14}, "Zn": {"number": 1.516, "median_distance_angstrom": 1.98}, "Zr": {"number": 0.918, "median_distance_angstrom": 2.117}}, "Zn": {"O": {"number": 4.194, "median_distance_angstrom": 1.98}}, "Zr": {"O": {"number": 6.176, "median_distance_angstrom": 2.117}}}, "notes_on_the_results": {"remarks": ["HSE06's highest filled and lowest empty levels at Γ, which may be a defect's, lie 3.58, 3.46, 3.45, 3.33 eV apart in the cells. It puts the six levels on each side of the gap 1.25 eV further apart, on average, than r²SCAN does.", "No Tauc gap is given, since the fitted line ends below the cells' lowest transitions.", "The cells' own indices are 2.017, 2.061, 2.041, 2.026, and those cells' mean density is 5.418 g/cm³."]}, "run_times": ["r²SCAN response to a field in our DFT code, 4 runs (99 to 101 atoms): 26 to 32 s each on one H100."]}